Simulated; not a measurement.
{"formula": "Ba4SnP4", "space_group": "P4_2/nmc", "property": "lattice thermal conductivity", "of": {"temperature_K": 600}, "method": {"name": "the phonons' Boltzmann equation with three-phonon, four-phonon and isotope scattering, and wave-like tunnelling between branches, on forces from r²SCAN+rVV10", "program": "The DFT code, phono3py 4.13 and FourPhonon 1.3, with our own scripts for the force constants", "known_error": "In our test of r²SCAN near 300 K on 7 crystals with such strongly damped phonons, it was typically a factor of 1.4 from the measured value, and mostly too low."}, "notes": ["The crystal is taken as perfectly ordered, and any mixing of its elements on one kind of site, as in a solid solution, would usually lower the conductivity, and greatly if their masses differ widely.", "The conductivity is a mean over directions, for the perfect lattice as it is at 0 K, whether or not that survives to this temperature.", "The force constants were fitted to the forces in 66 randomly displaced supercells, with Born charges found by perturbation theory with r²SCAN.", "The strongest bonds set the cubic forces' share, which says little of a loosely held atom.", "The carriers' medians are weighted by the heat that each mode carries, and that of the free path needn't be the product of the other two. These medians follow whichever modes still carry the heat, so more scattering can raise them.", "Branches are counted from the lowest at each wavevector.", "The phonons' mesh has 441 wavevectors, and a listed mode's share of the heat is that of all its equivalent wavevectors together. The modes nearest Γ also stand for the longer waves that the mesh misses, so their shares, and those of the lowest frequencies, depend on the mesh.", "Tunnelling between branches is in the conductivity, and is left out of the shares of the heat and of the medians.", "Wavevectors q are in the reciprocal axes of the conventional cell.", "The values leave out spin–orbit coupling."], "caution": "Some of these results are doubtful; see the notes after them.", "values": {"conductivity_W_per_m_K": 0.88, "conductivity_by_axis_W_per_m_K": {"a": 0.9, "b": 0.9, "c": 0.85}, "isotopically_pure_conductivity_W_per_m_K": 0.88, "conductivity_in_100_nm_grains_W_per_m_K": 0.66, "conductivity_by_axis_within_one_100_nm_grain_W_per_m_K": {"a": 0.68, "b": 0.68, "c": 0.63}, "frequency_below_which_heat_is_carried_in_100_nm_grains_cm-1": {"50%": 31, "90%": 79}, "percent_of_heat_by_the_lowest_three_branches_in_100_nm_grains": 71, "lattice_thermal_diffusivity_mm2_per_s": 0.7, "isochoric_heat_capacity_MJ_per_m3_K": 1.25, "heat_carriers": {"median_free_path_nm": 28, "median_speed_km_per_s": 2.0, "median_lifetime_ps": 12, "percent_of_heat_capacity_that_carries_half_the_heat": 0.37}, "frequency_below_which_heat_is_carried_cm-1": {"50%": 28, "90%": 67}, "percent_of_heat_by_frequency_cm-1": {"0 to 20": 33, "20 to 30": 26, "30 to 40": 18, "40 to 50": 6, "50 to 60": 5, "60 to 70": 4, "70 to 80": 2, "80 to 90": 2, "over 90": 5}, "percent_of_heat_by_branch": {"1": 33, "2": 22, "3": 25, "4": 2, "5": 1, "6": 1, "7 to 54": 16}, "modes_that_carry_the_most_heat": [{"branch": 3, "at": "q = (1/7, 0, 1/9)", "equivalent_wavevectors": 8, "frequency_cm-1": 28, "speed_km_per_s": 3.7, "lifetime_ps": 18, "percent_of_heat": 7.2}, {"branch": 3, "at": "q = (1/7, 0, 0)", "equivalent_wavevectors": 4, "frequency_cm-1": 20, "speed_km_per_s": 3.8, "lifetime_ps": 26, "percent_of_heat": 6.1}, {"branch": 1, "at": "q = (1/7, 0, 0)", "equivalent_wavevectors": 4, "frequency_cm-1": 10, "speed_km_per_s": 2.0, "lifetime_ps": 91, "percent_of_heat": 5.9}, {"branch": 1, "at": "q = (1/7, 1/7, 1/9)", "equivalent_wavevectors": 8, "frequency_cm-1": 18, "speed_km_per_s": 2.0, "lifetime_ps": 34, "percent_of_heat": 3.4}, {"branch": 3, "at": "q = (1/7, 1/7, 1/9)", "equivalent_wavevectors": 8, "frequency_cm-1": 36, "speed_km_per_s": 3.7, "lifetime_ps": 9.2, "percent_of_heat": 3.2}, {"branch": 1, "at": "q = (0, 0, 1/9)", "equivalent_wavevectors": 2, "frequency_cm-1": 11, "speed_km_per_s": 2.0, "lifetime_ps": 91, "percent_of_heat": 3.2}, {"branch": 2, "at": "q = (0, 0, 1/9)", "equivalent_wavevectors": 2, "frequency_cm-1": 11, "speed_km_per_s": 2.0, "lifetime_ps": 91, "percent_of_heat": 3.2}, {"branch": 1, "at": "q = (1/7, 1/7, 0)", "equivalent_wavevectors": 4, "frequency_cm-1": 14, "speed_km_per_s": 1.9, "lifetime_ps": 65, "percent_of_heat": 3.1}], "heat_capacity_weighted_anharmonic_linewidth_percent_of_frequency": 6.7, "cubic_forces_at_classical_thermal_displacements_percent_of_harmonic": 29, "four_phonon_percent_of_heat_carrying_phonons_scattering": 15, "tunnelling_percent_of_conductivity": 19}, "structure": {"origin_choice": 2, "cell": {"a": 9.259, "c": 6.888}, "sites": [["Ba", "8g", 0.25, 0.021, 0.5767], ["Sn", "2a", 0.75, 0.25, 0.75], ["P", "8g", 0.25, 0.5231, 0.0434]], "relaxed_in": "r²SCAN+rVV10", "starting_structure": "a calculated one from the Alexandria database"}, "ground_state": {"method": "r²SCAN+rVV10", "program": "dft", "energy_above_hull_meV_per_atom": 32, "magnetic_order": "none"}, "notes_on_the_results": {"notes": ["The conductivity would be 17% higher without four-phonon scattering, and unchanged in the relaxation-time approximation.", "Our own correction for the longest sound waves, which phono3py's mesh samples poorly, gives 14% of the conductivity.", "The grains' walls are taken to scatter every phonon. The conductivity in grains includes 0.17 W/(m K) of tunnelling, which was calculated again with the walls' scattering added to the modes' widths. The values by axis within one grain include tunnelling.", "Tunnelling isn't calculated again for the mean values without four-phonon scattering and with one isotope of each element, but is held at 0.17 W/(m K).", "By the fitted force constants, the lowest optical mode at Γ is 49 cm⁻¹, moving the atoms mostly perpendicular to c, with 92% of its kinetic energy on Ba; and the lowest mode of the waves that double the cell, at X, is 35 cm⁻¹, moving the atoms mostly along c, with 71% of its kinetic energy on Ba, 16% on Sn and 13% on P. Under 40 cm⁻¹ the fit can be off by tens of cm⁻¹, and can hide a weak instability. A mode can be low because its atoms are heavy, so these shares needn't show which atom is held most loosely.", "At 600 K its phonons are strongly damped. Heat then also shifts their frequencies, which is left out, and can change the value by a third or more.", "A separate calculation of its harmonic spectrum, by frozen waves, found no imaginary mode at its own wavevectors.", "The remaining notes are on the crystal's structure and ground state.", "At its size, the gap in r²SCAN+rVV10 is typically 20 to 40% too narrow, by our tests, and can be under half the real one."]}, "run_times": {"this_property": ["Drawing of randomly displaced supercells: 2 s on 4 vCPUs (Intel Xeon).", "r²SCAN+rVV10 single point, 70 runs: from 10 s (54 atoms, 4 k-points) to 38 s (90 atoms, 2×2×2 k-mesh) on 16 vCPUs (AMD EPYC), summing to 22 min.", "r²SCAN DFPT permittivity and Born charges with their ground state (18 atoms, 72 k-points, further k-points of its own for the field's response): 67 s on 16 vCPUs (AMD EPYC).", "phono3py and FourPhonon, phonon Boltzmann transport with three-phonon scattering and randomly sampled four-phonon processes, after a fit of force constants to given forces (18 atoms, 441 three-phonon q-points): 2.7 min on 16 vCPUs (AMD EPYC).", "Together these used 7.0 vCPU-hours."]}}